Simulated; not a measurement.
{"formula": "ZnAlPSe", "space_group": "R3m", "property": "point defect", "of": {"defect": "interstitial H"}, "method": {"name": "HSE06 supercell at one k-point, with the atoms held where r²SCAN left them after a search in PBEsol, and corrected for its size", "program": "VASP 6.6.1, with our DFT code for the band gap and the permittivities, and pydefect 0.10.1 for the correction", "known_error": "Hydrogen's levels were 0.09 eV from measured ones on average in eight semiconductors."}, "notes": ["Charges from +1 to −1 were calculated, in a supercell of 48 atoms whose images lie 10.4 Å apart. There, at one mean-value k-point, away from Γ, VASP relaxed eleven defect structures with PBEsol, and then, with r²SCAN, the best at each charge that the defect held. A relaxation stops, often at its first step in the second functional, once it is predicted to gain under 4 meV more in the first or 8 meV in the second, and that gain is counted. One that runs out of steps may have up to 50 meV left. The size correction (after Kumagai and Oba) uses a static permittivity of 9.4 to 9.6 by axis.", "Only its likeliest places were calculated, so a lower one may have been missed. Only the nearest neighbours are listed, so longer bonds may be left out.", "The remaining notes are on the crystal's structure and ground state.", "The gap in r²SCAN is typically 20 to 30% too narrow, by our tests."], "caution": "Some of these results are doubtful; see the notes after them.", "structure": {"cell": {"a": 3.924, "c": 19.337}, "sites": [["Zn", "3a", 0, 0, 0], ["Al", "3a", 0, 0, 0.4908], ["P", "3a", 0, 0, 0.1207], ["Se", "3a", 0, 0, 0.617]], "relaxed_in": "r²SCAN", "starting_structure": "a calculated one, made by putting other elements into a structure from the Materials Project or the Crystallography Open Database and relaxing it with the learned potential PET-OMat"}, "values": {"host_band_gap_eV": 2.91, "stable_charges": [1, -1], "transition_levels": [{"charges": "+1/-1", "above_valence_band_eV": 1.52, "below_conduction_band_eV": 1.4}]}, "ground_state": {"method": "r²SCAN", "program": "our DFT code", "energy_above_hull_meV_per_atom": 9, "magnetic_order": "none"}, "notes_on_the_results": {"notes": ["VASP then ran HSE06 on four of the defect's structures and on the perfect cell, with the atoms held. Those are the states that were stable in r²SCAN or might become so, and the hybrid hasn't tested any other charge. The valence-band top is the perfect cell's highest level, moved by r²SCAN's step from its k-point to the true top, and the gap of 2.9 eV is HSE06's by our DFT code.", "As the Fermi level rises through the gap, the defect's charge goes from +1 to −1. (+1/−1) lies 1.52 eV above the valence-band top and 1.40 eV below the conduction-band bottom. It takes more than one electron at once (negative U), and there the charge 0 lies 0.52 eV higher.", "Counting from the valence-band top, the study from r²SCAN's energies, in the same gap, has (+1/−1) at 1.47 eV.", "At a charge of +1, it has 1 P at 1.41 Å. At a charge of −1, it has 2 Al at 1.86 Å.", "HSE06 often makes so wide a gap too narrow, by a few tenths of an eV or, in the widest, by over 2 eV, so levels may lie further from one edge or both than is given, and one just inside the true gap may be missed."]}, "run_times": {"this_property": ["Our DFT code, r²SCAN single point (4 atoms, 108 k-points): 4 s on 4 vCPUs (Intel Xeon 6975P-C).", "Our DFT code, HSE06 single point (4 atoms, 108 k-points): 13 s on 16 vCPUs (AMD EPYC).", "Our DFT code, r²SCAN single point with band energies (4 atoms, 256 k-points, bands at 4 k-points): 7 s on 4 vCPUs (AMD EPYC).", "Our DFT code, r²SCAN DFPT Γ-point phonons, permittivity and Born charges with their ground state (4 atoms, 196 k-points, further k-points of its own for the field's response): 34 s on 4 vCPUs (AMD EPYC).", "pydefect, finite-size charge corrections, 22 runs: 2 to 3 s each on 4 vCPUs (AMD EPYC), summing to 52 s.", "Its runs, timed or not, include those on the perfect crystal, and the semilocal search for the defect's structures."]}}